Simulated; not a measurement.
{"formula": "MnRu5", "space_group": "P-62m", "property": "plasma frequency and Fermi velocity", "method": {"name": "r²SCAN", "program": "The DFT code and BoltzTraP2 26.3.1", "known_error": "In our tests on 28 metals, its plasma frequencies missed the measured ones by 13% in the median and were mostly too high, most of all in the magnets Fe and FeSn, at 1.7 and 2.6 times the measured."}, "notes": ["BoltzTraP2 interpolated the bands from 3840 irreducible k-points. The sums over the Fermi surface are at 300 K, without spin–orbit coupling, averaged over magnetic domains. The plasma frequency is Drude's, unscreened. All electrons are taken to have one mean free path λ, which isn't calculated. Correlations that make electrons heavier are left out.", "These are the figures of the magnetic order that is given, and can change much with that order.", "The remaining notes are on the crystal's structure and ground state.", "A non-collinear magnetic order, of which none was calculated, may be lower.", "r²SCAN can give a metal moments that are too large, or that the real one lacks, and can choose the wrong order."], "caution": "The crystal's structure or ground state is in some doubt; see the notes after the results.", "values": {"plasma_frequency_eV": 4.24, "rms_fermi_velocity_1e5_m_per_s": 3.63, "resistivity_times_mean_free_path_1e-16_ohm_m2": 11.1, "lowest_plasma_frequency_eV": 3.52, "highest_plasma_frequency_eV": 4.56, "resistivity_times_mean_free_path_along_best_axis_1e-16_ohm_m2": 9.8, "resistivity_times_mean_free_path_along_worst_axis_1e-16_ohm_m2": 14.9}, "structure": {"cell": {"a": 4.657, "c": 4.282}, "sites": [["Mn", "1a", 0, 0, 0], ["Ru", "2c", "1/3", "2/3", 0], ["Ru", "3g", 0.3329, 0, 0.5]], "relaxed_in": "r²SCAN", "starting_structure": "a calculated one from the Alexandria database"}, "ground_state": {"method": "r²SCAN", "program": "dft", "energy_above_hull_meV_per_atom": 46, "magnetic_order": "antiferromagnetic"}, "notes_on_the_results": {"notes": ["The plasma frequency is 4.56 eV in the ab plane and 3.52 along c, with a root mean square of 4.24. On their own k-mesh, these sums have 0.70 states per eV and atom at the Fermi level.", "The resistivity times λ is 9.80 × 10⁻¹⁶ Ω m² in the ab plane and 14.9 along c, with a harmonic mean of 11.1.", "The remaining notes are on the crystal's structure and ground state.", "In its magnetic order, a distortion shifts atoms by up to 0.01 Å, which is averaged out in the structure that is given."]}, "run_times": {"this_property": ["r²SCAN single point with band energies, 21 runs (12 atoms, 540 k-points, spin-polarised): from 28 s (bands at 90 k-points) to 77 s (bands at 427 k-points) on 16 vCPUs, summing to 21 min.", "BoltzTraP2, band interpolation and Boltzmann transport, 4 runs (12 atoms, 18 bands): from 8 s (90 irreducible k-points) to 18 s (1,452 irreducible k-points) on 4 vCPUs (AMD EPYC), summing to 44 s.", "BoltzTraP2, band interpolation and Boltzmann transport (12 atoms, 18 bands, 3,840 irreducible k-points): 69 s on 32 vCPUs (AMD EPYC).", "Together these used 6.2 vCPU-hours."]}}